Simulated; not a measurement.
{"material": "amorphous SiO₂/largely crystalline HfO₂ with an oxide layer of 50% Be and 50% Nb, at 10.9×10¹⁴ cations/cm²", "family": "thinner and thicker dipole layers between amorphous silica and largely crystalline hafnia", "design": {"dopant": "Nb", "codopant": "Be", "share": 50, "cations": 12}, "added_cations_1e14_per_cm2": {"Be": 5.44, "Nb": 5.44}, "method": "Learned potentials made this structure. NEP89 quenched the two films, and PET-MAD relaxed them, and then, with every mass set to 25 u, melted the middle of the stack at 5000 K, held it at 3200 K for 4.5 ps, cooled it to 1400 K in 9 ps and then to 100 K, and relaxed it. r²SCAN at 500 eV (PAW, Γ point, dipole correction) then relaxed it for up to 12 steps, towards 0.12 eV/Å. Atoms tagged 0 stayed where the potentials put them, and those tagged 2 moved as one body. The undoped stacks' and crystalline oxides' values were calculated beforehand in the DFT code, with the same PAW files. A threshold shift is the vacuum step of a blank, which is the same stack with a layer of HfO₂, less this stack's. The blank's layer has as many cations as this one. What HSE06 adds to the blank is taken from a blank with eight. No cell was tested for whether bonds still join the silica to the hafnia.", "check_against_measurements": "At this dose the method failed its check. With La, Al and Y, mean shifts from the blank were 0.37 V off, where predicting no shift gives 0.29, though the three came out in the measured order. From the stack with no layer, which wasn't the check's zero, they were 0.20 V off. The measured values were interpolated or scaled from other doses, and the other elements and quantities are unchecked at this one. No measured shift was compared for Be. No measured shift was compared for Nb.", "limits": "There is no silicon channel, gate metal or fixed charge, and the layer was put at the interface by hand. The potentials have no explicit long-range electrostatics. PET-MAD's energies favour large dipoles more than r²SCAN's do, so it probably exaggerates differences between layers. The slab's free faces can set its gap. The melt's height is fixed by an assumed volume for each oxide, which the added thickness mostly repeats.", "note": "This is one small glass. Its step scatters from glass to glass by 0.6 to 1.2 V, depending on the layer, so only the mean of many is a prediction. A state's shares are as the DFT code divides it among the atoms, and another division would give other shares.", "zero_of_the_shifts": "The blank only adds HfO₂ to HfO₂, which should shift nothing, yet its vacuum step lies 0.41 ± 0.05 V from that of the stack with no layer, for an unknown cause. So the zero of these shifts is unsure by about that much, and those from the blank were mostly more negative than the measured ones. This layer's mean shift is negative from the blank and positive from the stack with no layer, so the calculation doesn't show which way it moves a threshold.", "threshold_shift_of_all_cells_V": {"mean": -0.128, "standard_error": 0.07, "cells": 126, "mean_from_the_stack_with_no_layer": 0.292}, "r2SCAN": {"vacuum_step_hafnia_less_silica_eV": -0.959, "slab_gap_eV": 3.464, "highest_filled_state_shares": {"O": 0.94, "Si": 0.01, "Hf": 0.03, "Nb": 0.01, "Be": 0.02}, "lowest_empty_state_shares": {"O": 0.33, "Si": 0.01, "Hf": 0.02, "Nb": 0.63, "Be": 0.01}, "threshold_shift_V": -0.398, "largest_force_left_eV_per_angstrom": 0.067, "dopants": {"Be": {"effective_coordination_number": 3.54, "oxygen_bond_angstrom": 1.607, "share_of_its_oxygens_on_Si": 0.2, "share_of_its_oxygens_on_Hf": 0.6}, "Nb": {"effective_coordination_number": 4.68, "oxygen_bond_angstrom": 1.921, "share_of_its_oxygens_on_Si": 0.27, "share_of_its_oxygens_on_Hf": 0.53}}, "Si_O_Si_bridges": 42, "oxygens_on_one_Si": 11, "O_O_bonds": 0}, "structure_from_the_learned_potentials": {"cell_angstrom": [10.5, 10.5, 30.0], "elements": "O Si O Si O O O Si Si Si Si O O O O O O O Si O O O O O O O O Si Si O O O Si Si Si Si O O O O O Si O Si Si O O Si O O O Si Si Si O O Si O O O O O O O O O O Si Si O O Si O O O O Hf O Hf O Hf O O O O O O O Hf O O O O Hf O Hf Hf Hf Hf Hf O O O O O O O O Hf Hf O O O O O O O O Hf Hf O O Hf O Hf O O Hf O Hf O Hf O O Hf O Hf O Hf Hf O Hf O O O Nb O Be O Be Nb O O O O O O O Nb O O O O Nb Be Be O O O O O Nb Be O Nb O Be", "tags": "111000110111011110001100110111010010110011110001111000000001000001000001122112111111121221121221221122221211112111222112122222222112112122121122111111111111111111111111111111111", "positions_angstrom": [[4.048, 6.011, 11.895], [2.785, 2.65, 13.574], [6.243, 2.801, 9.522], [8.991, 2.382, 6.5], [5.299, 9.043, 7.4], [9.316, 6.219, 5.414], [10.193, 0.998, 12.416], [9.281, 2.053, 11.545], [4.609, 7.704, 7.983], [1.094, 3.898, 11.23], [5.912, 4.296, 10.065], [1.418, 9.641, 12.032], [9.418, 9.768, 7.762], [0.562, 10.237, 14.577], [7.024, 5.385, 9.731], [2.243, 7.574, 10.805], [4.508, 4.965, 9.556], [3.86, 3.095, 8.288], [1.38, 1.75, 6.86], [6.755, 5.609, 5.407], [4.314, 3.096, 13.328], [4.543, 7.694, 9.63], [10.026, 8.776, 5.414], [5.055, 3.831, 6.148], [3.751, 5.485, 14.593], [8.381, 1.346, 10.351], [8.08, 2.36, 7.854], [3.846, 7.457, 11.114], [9.74, 6.119, 11.687], [10.266, 7.615, 12.004], [10.437, 7.407, 7.612], [4.688, 7.755, 16.156], [5.292, 5.45, 6.081], [2.692, 6.386, 6.432], [2.957, 1.319, 9.415], [8.342, 5.941, 9.04], [4.409, 8.43, 12.294], [9.543, 5.791, 10.089], [0.071, 2.704, 6.773], [8.96, 0.892, 5.796], [1.983, 4.276, 9.914], [0.947, 0.254, 13.076], [1.87, 3.348, 12.502], [0.899, 8.4, 11.157], [9.948, 10.167, 6.264], [8.339, 5.241, 7.6], [8.464, 3.611, 5.582], [7.367, 1.678, 9.134], [8.359, 2.857, 12.535], [3.079, 8.956, 14.778], [5.883, 4.219, 11.648], [4.161, 2.634, 6.766], [5.199, 0.071, 7.915], [8.218, 5.172, 5.98], [0.951, 0.298, 6.261], [2.693, 2.35, 6.094], [10.4, 7.28, 5.981], [2.547, 5.174, 7.525], [3.906, 0.121, 8.893], [0.08, 8.815, 9.82], [8.208, 7.57, 8.881], [5.4, 6.366, 7.448], [3.919, 6.022, 5.397], [6.625, 0.3, 8.622], [1.715, 1.569, 8.423], [2.962, 1.728, 10.871], [4.995, 1.237, 6.788], [9.597, 8.398, 8.612], [3.162, 4.442, 8.852], [3.12, 7.67, 7.326], [1.366, 6.71, 5.58], [7.536, 5.802, 13.909], [2.473, 3.12, 15.083], [1.738, 9.735, 24.598], [1.739, 6.237, 24.603], [4.193, 1.072, 15.962], [9.351, 4.486, 20.442], [1.737, 2.734, 24.599], [1.33, 2.648, 18.642], [5.226, 7.673, 18.833], [3.821, 1.058, 20.327], [6.253, 9.574, 17.359], [9.78, 1.971, 18.594], [1.958, 8.132, 19.408], [2.931, 2.929, 19.942], [4.144, 4.487, 22.589], [2.27, 6.767, 16.787], [9.393, 4.492, 22.588], [2.889, 7.985, 24.174], [8.953, 0.391, 16.052], [10.179, 9.761, 20.868], [9.397, 7.984, 22.59], [7.578, 8.465, 19.699], [2.886, 0.985, 24.171], [6.664, 0.987, 22.786], [9.4, 7.89, 20.489], [0.303, 9.735, 23.069], [5.554, 6.236, 23.073], [3.792, 7.8, 20.284], [6.71, 2.745, 19.332], [9.39, 0.991, 22.586], [1.418, 4.487, 22.784], [9.43, 9.739, 24.537], [9.428, 2.739, 24.539], [2.434, 9.455, 17.152], [9.431, 6.236, 24.545], [2.149, 4.272, 17.496], [0.374, 4.467, 19.149], [9.411, 1.139, 20.509], [1.282, 6.258, 18.55], [6.668, 4.488, 22.783], [9.948, 7.531, 18.527], [0.189, 2.664, 20.94], [0.136, 6.3, 20.919], [4.14, 0.986, 22.589], [6.99, 6.236, 24.602], [4.18, 9.738, 24.547], [7.137, 6.96, 17.408], [4.105, 4.449, 20.493], [8.135, 0.987, 24.171], [3.818, 9.676, 19.442], [4.18, 6.234, 24.542], [8.14, 7.986, 24.173], [1.423, 7.986, 22.783], [2.886, 4.484, 24.173], [6.987, 2.738, 24.6], [6.67, 7.985, 22.785], [5.55, 2.738, 23.073], [6.989, 9.735, 24.6], [2.338, 0.436, 15.834], [2.909, 5.921, 19.844], [5.551, 9.735, 23.074], [8.129, 6.201, 20.702], [5.467, 9.763, 21.03], [0.301, 2.737, 23.07], [6.985, 1.818, 14.674], [8.138, 4.487, 24.172], [1.415, 0.986, 22.782], [6.683, 6.146, 19.329], [0.303, 6.238, 23.073], [1.988, 0.721, 19.355], [6.092, 0.735, 15.957], [4.145, 7.992, 22.592], [4.177, 2.736, 24.541], [0.493, 5.193, 11.975], [6.269, 9.802, 19.291], [8.554, 5.921, 15.159], [7.41, 2.887, 13.705], [7.941, 4.476, 18.896], [3.059, 8.149, 16.381], [2.261, 4.989, 15.707], [5.466, 4.45, 19.028], [5.277, 1.194, 18.952], [7.64, 0.591, 19.597], [6.143, 6.688, 13.81], [5.282, 6.239, 20.948], [5.904, 9.705, 14.539], [1.132, 1.619, 16.883], [8.975, 7.088, 16.87], [9.461, 3.415, 15.731], [5.313, 2.717, 20.971], [8.119, 2.783, 20.774], [10.195, 5.68, 16.96], [9.031, 2.038, 16.809], [5.739, 7.988, 17.271], [9.878, 4.937, 15.536], [6.764, 4.358, 14.026], [0.741, 5.217, 14.78], [10.386, 2.946, 10.74], [8.392, 5.933, 12.545], [2.323, 1.059, 13.594], [4.954, 4.89, 13.151], [9.805, 9.835, 15.356], [9.445, 8.427, 15.767], [4.765, 8.355, 14.248], [7.196, 2.121, 17.353], [2.34, 9.644, 18.748]]}, "structure_after_r2SCAN": {"cell_angstrom": [10.5, 10.5, 30.0], "elements": "O Si O Si O O O Si Si Si Si O O O O O O O Si O O O O O O O O Si Si O O O Si Si Si Si O O O O O Si O Si Si O O Si O O O Si Si Si O O Si O O O O O O O O O O Si Si O O Si O O O O Hf O Hf O Hf O O O O O O O Hf O O O O Hf O Hf Hf Hf Hf Hf O O O O O O O O Hf Hf O O O O O O O O Hf Hf O O Hf O Hf O O Hf O Hf O Hf O O Hf O Hf O Hf Hf O Hf O O O Nb O Be O Be Nb O O O O O O O Nb O O O O Nb Be Be O O O O O Nb Be O Nb O Be", "tags": "111000110111011110001100110111010010110011110001111000000001000001000001122112111111121221121221221122221211112111222112122222222112112122121122111111111111111111111111111111111", "positions_angstrom": [[4.036, 6.015, 11.899], [2.738, 2.598, 13.53], [6.228, 2.807, 9.493], [8.991, 2.382, 6.5], [5.299, 9.043, 7.4], [9.316, 6.219, 5.414], [10.199, 0.966, 12.336], [9.269, 2.044, 11.521], [4.609, 7.704, 7.983], [1.062, 3.881, 11.209], [5.909, 4.295, 10.061], [1.444, 9.621, 11.966], [9.418, 9.768, 7.762], [0.521, 10.168, 14.487], [7.026, 5.381, 9.73], [2.239, 7.53, 10.763], [4.506, 4.968, 9.551], [3.86, 3.095, 8.288], [1.38, 1.75, 6.86], [6.755, 5.609, 5.407], [4.239, 3.093, 13.237], [4.549, 7.686, 9.622], [10.026, 8.776, 5.414], [5.055, 3.831, 6.148], [3.732, 5.393, 14.595], [8.354, 1.342, 10.345], [8.08, 2.36, 7.854], [3.84, 7.449, 11.096], [9.743, 6.111, 11.668], [10.274, 7.604, 11.987], [10.437, 7.407, 7.612], [4.629, 7.706, 16.075], [5.292, 5.45, 6.081], [2.692, 6.386, 6.432], [2.956, 1.316, 9.415], [8.342, 5.941, 9.04], [4.391, 8.453, 12.241], [9.558, 5.789, 10.069], [0.071, 2.704, 6.773], [8.96, 0.892, 5.796], [1.985, 4.264, 9.918], [0.936, 0.214, 13.01], [1.754, 3.264, 12.499], [0.91, 8.37, 11.126], [9.948, 10.167, 6.264], [8.339, 5.241, 7.6], [8.464, 3.611, 5.582], [7.354, 1.682, 9.126], [8.374, 2.837, 12.545], [3.044, 8.951, 14.705], [5.884, 4.192, 11.64], [4.161, 2.634, 6.766], [5.199, 0.071, 7.915], [8.218, 5.172, 5.98], [0.951, 0.298, 6.261], [2.693, 2.35, 6.094], [10.4, 7.28, 5.981], [2.547, 5.174, 7.525], [3.906, 0.121, 8.893], [0.087, 8.81, 9.805], [8.208, 7.57, 8.881], [5.4, 6.366, 7.448], [3.919, 6.022, 5.397], [6.625, 0.3, 8.622], [1.715, 1.569, 8.423], [2.972, 1.734, 10.866], [4.995, 1.237, 6.788], [9.597, 8.398, 8.612], [3.162, 4.442, 8.852], [3.12, 7.67, 7.326], [1.366, 6.71, 5.58], [7.513, 5.805, 13.857], [2.438, 3.002, 15.06], [1.632, 9.68, 24.506], [1.633, 6.182, 24.51], [4.143, 0.967, 15.963], [9.269, 4.433, 20.351], [1.63, 2.68, 24.506], [1.242, 2.595, 18.631], [5.165, 7.607, 18.727], [3.786, 1.002, 20.215], [6.214, 9.499, 17.273], [9.716, 1.894, 18.562], [1.913, 8.111, 19.338], [2.849, 2.867, 19.909], [4.037, 4.433, 22.496], [2.234, 6.695, 16.738], [9.287, 4.438, 22.495], [2.783, 7.931, 24.081], [8.797, 0.39, 15.713], [10.094, 9.706, 20.788], [9.29, 7.93, 22.497], [7.479, 8.404, 19.631], [2.78, 0.931, 24.078], [6.558, 0.933, 22.693], [9.294, 7.85, 20.409], [0.197, 9.68, 22.976], [5.448, 6.182, 22.98], [3.746, 7.766, 20.188], [6.685, 2.684, 19.183], [9.284, 0.937, 22.494], [1.312, 4.433, 22.692], [9.323, 9.684, 24.444], [9.321, 2.685, 24.446], [2.329, 9.398, 17.049], [9.325, 6.182, 24.452], [2.104, 4.124, 17.442], [0.33, 4.426, 19.1], [9.297, 1.069, 20.426], [1.216, 6.238, 18.511], [6.562, 4.434, 22.69], [9.888, 7.505, 18.459], [0.104, 2.599, 20.847], [0.051, 6.265, 20.822], [4.033, 0.932, 22.496], [6.884, 6.182, 24.509], [4.074, 9.683, 24.454], [7.092, 6.901, 17.315], [4.053, 4.386, 20.388], [8.029, 0.933, 24.078], [3.804, 9.624, 19.264], [4.074, 6.18, 24.449], [8.033, 7.931, 24.08], [1.317, 7.932, 22.69], [2.78, 4.43, 24.08], [6.881, 2.684, 24.507], [6.564, 7.931, 22.692], [5.444, 2.683, 22.98], [6.883, 9.681, 24.507], [2.281, 0.396, 15.76], [2.864, 5.875, 19.742], [5.445, 9.681, 22.981], [8.046, 6.144, 20.623], [5.334, 9.704, 20.937], [0.194, 2.683, 22.977], [6.691, 1.848, 14.495], [8.031, 4.433, 24.08], [1.308, 0.932, 22.689], [6.621, 6.086, 19.236], [0.196, 6.183, 22.98], [1.964, 0.665, 19.212], [6.084, 0.749, 15.887], [4.039, 7.938, 22.499], [4.071, 2.682, 24.448], [0.499, 5.192, 11.956], [6.162, 9.739, 19.172], [8.546, 5.907, 15.094], [7.321, 2.884, 13.622], [7.895, 4.44, 18.793], [2.998, 8.102, 16.285], [2.231, 4.903, 15.697], [5.411, 4.386, 18.92], [5.223, 1.155, 18.819], [7.537, 0.52, 19.545], [6.131, 6.7, 13.762], [5.211, 6.182, 20.85], [5.913, 9.668, 14.505], [0.857, 1.539, 16.758], [8.936, 7.048, 16.806], [9.37, 3.385, 15.652], [5.243, 2.65, 20.861], [8.031, 2.739, 20.672], [10.173, 5.643, 16.905], [9.191, 1.912, 16.666], [5.693, 7.919, 17.183], [9.854, 4.89, 15.498], [6.738, 4.366, 13.989], [0.731, 5.11, 14.74], [10.34, 2.962, 10.694], [8.376, 5.925, 12.494], [2.315, 0.997, 13.544], [4.921, 4.864, 13.14], [9.721, 9.79, 15.208], [9.405, 8.412, 15.735], [4.749, 8.357, 14.191], [7.297, 1.998, 17.262], [2.3, 9.595, 18.628]]}, "run_times": ["melt and quench of 2 cells with the learned potential PET-MAD, 64 runs (177 atoms): 2,100 to 5,420 s each on 4 vCPUs (AMD EPYC, Intel Xeon).", "r²SCAN relaxation, 127 runs (177 atoms): 115 to 738 s each on 16 vCPUs (AMD EPYC, Intel Xeon).", "HSE06 single point, 4 runs (177 atoms): 435 to 541 s each on 16 vCPUs (AMD EPYC)."]}